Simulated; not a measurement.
{"formula": "KLaVS4", "space_group": "P-1", "property": "relaxed structure and formation energy", "method": {"name": "r²SCAN+rVV10", "program": "dft"}, "notes": ["A learned potential took the relaxation's first steps, and DFT finished it. No distortion of lower symmetry was looked for, except any that an order of spins or orbitals brings, so the crystal may be unstable against one.", "The hull is built from a list of measured and predicted phases of these elements, in the same method. Most of those were relaxed by a learned potential and then loosely by DFT, which in a few left the potential's cell as it was.", "In our tests the cohesive energies of 22 transition metals missed by 0.4 eV per atom on average, and a compound carries its elements' errors in proportion.", "A label such as S1 counts that element's sites, in the structure's order.", "Our list of phases has no other structure of this formula, so none was compared.", "r²SCAN+rVV10 can choose the wrong magnetic order, or give one to a crystal that really has none."], "caution": "Some of these results are doubtful; see the notes after them.", "values": {"formation_energy_eV_per_atom": -1.684, "energy_above_hull_meV_per_atom": 68, "cohesive_energy_eV_per_atom": 4.88, "band_gap_eV": 0.23, "gap_is_direct": false, "least_direct_gap_eV": 0.33, "density_g_per_cm3": 3.26, "volume_Å3_per_atom": 25.97, "magnetic_order": "ferromagnetic", "kind_of_order_is_decided_in_this_method": false, "net_moment_μB_per_formula_unit": 1.0, "dimensions_of_bonding": 3, "is_polar": false, "nearest_neighbours_Å": {"V–S": 2.17, "La–S": 2.92, "K–S": 3.21}, "neighbours": {"K": "8 S at 3.21 to 3.49 Å", "La": "8 S (7 at 2.92 to 3.18 and 1 at 3.81 Å) and 3 V (1 at 3.54, 1 at 3.58 and 1 at 3.78 Å) [1 more S at 4.06 Å]", "V": "4 S (1 at 2.17, 2 at 2.20 and 1 at 2.21 Å) and 2 La at 3.54 and 3.58 Å [VS₄ tetrahedron, angles 98 to 118°]", "S1 and S4": "1 V at 2.20 to 2.21 Å, 2 La at 2.92 to 2.97 Å and 2 K at 3.33 to 3.39 Å", "S2": "1 V at 2.20 Å, 3 La (1 at 2.97, 1 at 3.18 and 1 at 3.81 Å) and 1 K at 3.22 Å", "S3": "1 V at 2.17 Å, 1 La at 2.94 Å and 3 K (1 at 3.21, 1 at 3.42 and 1 at 3.49 Å)"}, "shortest_distances_of_other_pairs_Å": {"K–V": 3.85}, "lowest_mixture_of_other_formulas": [{"formula": "LaVS3", "space_group": "Pnma", "share_of_atoms": 0.476, "formation_energy_eV_per_atom": -1.91, "structure_is_from": "the Materials Project"}, {"formula": "K3VS4", "space_group": "Pnma", "share_of_atoms": 0.381, "formation_energy_eV_per_atom": -1.392, "structure_is_from": "the Materials Project"}, {"formula": "LaS2", "space_group": "Pnma", "share_of_atoms": 0.143, "formation_energy_eV_per_atom": -2.184, "structure_is_from": "the Materials Project"}], "energy_above_that_mixture_meV_per_atom": 68}, "structure": {"cell": {"a": 6.604, "b": 6.74, "c": 8.598, "alpha": 72.06, "beta": 89.4, "gamma": 86.84}, "sites": [["K", "2i", 0.2476, 0.2711, 0.4344], ["La", "2i", 0.2252, 0.229, 0.9482], ["V", "2i", 0.2576, 0.778, 0.8102], ["S", "2i", 0.0044, 0.9921, 0.2358], ["S", "2i", 0.2344, 0.596, 0.0698], ["S", "2i", 0.2543, 0.5852, 0.6494], ["S", "2i", 0.4989, 0.0027, 0.219]], "relaxed_in": "r²SCAN+rVV10", "before_relaxation": {"source": "a calculated one from the Alexandria database", "space_group": "P2_1/m", "cell": {"a": 6.797, "b": 6.561, "c": 8.857, "beta": 107.18}, "sites": [["K", "2e", 0.2211, 0.25, 0.4334], ["La", "2e", 0.2665, 0.25, 0.9483], ["V", "2e", 0.7197, 0.25, 0.8158], ["S", "2e", 0.9029, 0.25, 0.067], ["S", "2e", 0.9183, 0.25, 0.6605], ["S", "4f", 0.4993, 0.5054, 0.7802]]}}, "notes_on_the_results": {"notes": ["The crystal's relaxation began in space group P2_1/m with 14 atoms in the primitive cell, and didn't keep that symmetry.", "Through its 8 S, La shares edges with 4 La and 4 V, and corners with 2 La. Through its 4 S, V shares edges with 4 La. That count leaves out K.", "The formation energy is relative to bcc K, double hcp La, bcc V and orthorhombic S₈.", "The magnetic order is undecided, since an order that lay near or below parallel spins in rougher runs has no final run on this structure.", "The band gap is indirect, from a point near k = (−0.45, 0.42, 0.28) to a point near k = (0.29, 0.16, 0.5). Both edges of the gap belong to the majority spin. The least direct gap within one spin lies at a point near k = (0.37, 0.27, 0.41). Here k is in the reciprocal axes of the conventional cell.", "Calculated moments can open a gap as narrow as this crystal's in one that is really a metal, as r²SCAN's do in TaSe₂, though a real gap may also be wider."], "on_the_method": {"known_error": "On compounds with a large volume per atom in our tests, it missed measured formation enthalpies by 0.06 eV per atom and volumes by 1.7% on average. Its competing phases and elements may have used any of our builds. Put on one zero, their energies agreed within 0.13 meV per atom in nine of ten, but about one magnetic run in fifty ended in another state."}}, "run_times": {"relaxation_and_ground_state": ["The learned potential PET-OMat, first guess at the structure, which DFT may not use (14 atoms): 14 s on 4 vCPUs (AMD EPYC).", "r²SCAN+rVV10 single point, 2 runs (14 atoms): 15 s (60 k-points, light settings) and 29 s (24 k-points, spin-polarised) on 4 vCPUs (Intel Xeon).", "r²SCAN+rVV10 single point, 26 runs (spin-polarised): from 6 s (14 atoms, 72 k-points, light settings) to 86 s (28 atoms, 60 k-points) on 16 vCPUs (Intel Xeon), summing to 12 min.", "r²SCAN+rVV10 relaxation, 2 runs (spin-polarised): 25 s (14 atoms, 54 k-points, 6 steps) and 1.9 min (28 atoms, 36 k-points, 12 steps) on 16 vCPUs (Intel Xeon).", "r²SCAN+rVV10 single point with band energies, 3 runs (14 atoms, 120 k-points, spin-polarised): from 31 s (bands at 15 k-points) to 83 s (bands at 198 k-points) on 16 vCPUs (Intel Xeon), summing to 2.6 min.", "Together these used 4.7 vCPU-hours."]}}